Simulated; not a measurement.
{"formula": "SrAs2O6", "space_group": "P-31m", "property": "surface energy and band edges", "of": {"face": "(1 0 -1 1)", "termination": "2 O, with As at 0.47 Å beneath it as cut"}, "method": {"name": "r²SCAN on a slab, with HSE06 for the band edges that are marked so", "program": "dft", "known_error": "In our tests on ten faces, ionisation energies were on average 0.4 eV off in HSE06 and 0.8 in r²SCAN, and up to 1.1 and 1.7 too low (MgO), and seven faces' affinities 0.3 and 0.4 eV off on average, and up to 0.9 and 1.2; the surface energy is untested."}, "notes": ["The band edges are the crystal's own, and leave out the face's states in the gap.", "The cut breaks 5.9 As–O (1.84 Å) and 5.9 Sr–O (2.52 Å) bonds per nm², for the two new faces together.", "The slab is bare and stoichiometric. A learned potential (PET-OMat) chose its cut and starting positions, from which r²SCAN relaxed it, with its middle held. A reconstruction may have been missed.", "The remaining notes are on the crystal's structure and ground state.", "The gap in r²SCAN is typically 20 to 30% too narrow, by our tests."], "values": {"surface_energy_J_per_m2": 0.74, "ionisation_energy_eV": 7.96, "electron_affinity_eV": 3.56, "ionisation_energy_hse06_eV": 8.8, "electron_affinity_hse06_eV": 3.21, "gap_at_face_eV": 3.65, "filled_surface_states_above_valence_top_eV": 0.75, "tensile_surface_stress_averaged_over_directions_N_per_m": 1.1, "outer_atoms_move_out_from_slab_middle_A": {"O": {"least": -0.08, "greatest": 0.02}}}, "structure": {"cell": {"a": 4.871, "c": 5.461}, "sites": [["Sr", "1a", 0, 0, 0], ["As", "2d", "1/3", "2/3", 0.5], ["O", "6k", 0.3829, 0, 0.31]], "relaxed_in": "r²SCAN", "starting_structure": "a calculated one from the Materials Project", "slab": {"atoms": 54, "thickness_A": 20.0, "surface_cell": {"a": 4.87, "b": 7.32, "gamma": 70.6}}}, "ground_state": {"method": "r²SCAN", "program": "dft", "energy_above_hull_meV_per_atom": 0, "magnetic_order": "none"}, "run_times": {"this_property": ["The learned potential PET-OMat, first guess at the structure, which DFT may not use (9 atoms): 8 s on 4 vCPUs (AMD EPYC).", "The learned potential PET-OMat, screening and relaxations of candidate slabs, 3 runs (at most 128 atoms): from 80 s (1 face) to 9.4 min (13 faces) on 16 vCPUs, summing to 13 min.", "r²SCAN relaxation in a fixed cell, 8 runs (cell with vacuum): from 11 s (27 atoms, 12 k-points, 5 steps) to 75 s (90 atoms, 8 k-points, 6 steps) on 16 vCPUs, summing to 4.5 min.", "r²SCAN single point, 9 runs: from 6 s (9 atoms, 120 k-points) to 30 s (45 atoms, 6 k-points, cell with vacuum) on 4 vCPUs, summing to 2.5 min.", "r²SCAN single point, 7 runs (cell with vacuum): from 15 s (54 atoms, 6 k-points) to 51 s (90 atoms, 10 k-points) on 16 vCPUs, summing to 3.4 min.", "r²SCAN single point with band energies, 4 runs (cell with vacuum): from 44 s (45 atoms, 20 k-points, bands at 38 k-points) to 1.8 min (72 atoms, 12 k-points, bands at 22 k-points) on 16 vCPUs, summing to 5.0 min.", "r²SCAN single point with band energies, 2 runs (9 atoms, bands at 1 k-point): 5 s (4×4×4 k-mesh) and 8 s (81 k-points) on 4 vCPUs (AMD EPYC).", "HSE06 single point with band energies (9 atoms, 4×4×4 k-mesh, bands at 5 k-points): 9 s on 16 vCPUs (AMD EPYC).", "HSE06 single point, 4 runs (cell with vacuum): from 2.0 min (27 atoms, 9 k-points) to 11 min (54 atoms, 6 k-points) on 16 vCPUs (AMD EPYC), summing to 25 min.", "Together these used 14 vCPU-hours.", "These runs were for 4 cuts of its faces together."]}}